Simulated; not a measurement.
{"formula": "TmPdGa2", "space_group": "Cmcm", "property": "plasma frequency and Fermi velocity", "method": {"name": "r²SCAN", "program": "Our DFT code and BoltzTraP2 26.3.1", "known_error": "In our tests on 28 metals, its plasma frequencies missed the measured ones by 13% in the median and were mostly too high, most of all in the magnets Fe and FeSn, at 1.7 and 2.6 times the measured."}, "notes": ["BoltzTraP2 interpolated the bands from 1623 irreducible k-points. The sums over the Fermi surface are at 300 K, without spin–orbit coupling. The plasma frequency is Drude's, unscreened. All electrons are taken to have one mean free path λ, which isn't calculated. Correlations that make electrons heavier are left out.", "The remaining notes are on the crystal's structure and ground state.", "Tm is calculated as trivalent, with its 4f electrons held in the core, so their moment and levels are left out. Its PAW file is pslibrary's, regenerated with an added f projector that was set by agreement with VASP."], "structure": {"cell": {"a": 4.36, "b": 9.983, "c": 6.539}, "sites": [["Tm", "4c", 0, 0.0874, 0.25], ["Pd", "4c", 0, 0.7987, 0.25], ["Ga", "8f", 0, 0.3726, 0.0535]], "relaxed_in": "r²SCAN", "starting_structure": "a measured one from the Crystallography Open Database"}, "values": {"plasma_frequency_eV": 4.63, "rms_fermi_velocity_1e5_m_per_s": 6.47, "resistivity_times_mean_free_path_1e-16_ohm_m2": 15.4, "lowest_plasma_frequency_eV": 4.48, "highest_plasma_frequency_eV": 4.82, "resistivity_times_mean_free_path_along_best_axis_1e-16_ohm_m2": 13.6, "resistivity_times_mean_free_path_along_worst_axis_1e-16_ohm_m2": 17.2}, "ground_state": {"method": "r²SCAN", "program": "our DFT code", "energy_above_hull_meV_per_atom": 0, "magnetic_order_without_4f_moments": "none"}, "notes_on_the_results": {"notes": ["The plasma frequency is 4.82 eV along a, 4.59 along c and 4.48 along b, with a root mean square of 4.63. On their own k-mesh, these sums have 0.35 states per eV and atom at the Fermi level.", "The resistivity times λ is 13.6 × 10⁻¹⁶ Ω m² along a, 15.9 along c and 17.2 along b, with a harmonic mean of 15.4."]}, "run_times": {"this_property": ["Our DFT code, r²SCAN single point with band energies (8 atoms, 288 k-points, bands at 108 k-points): 19 s on 4 vCPUs (AMD EPYC).", "Our DFT code, r²SCAN single point with band energies, 6 runs (8 atoms, 288 k-points): from 11 s (bands at 320 k-points) to 33 s (bands at 1,623 k-points) on 16 vCPUs (AMD EPYC), summing to 93 s.", "BoltzTraP2, band interpolation and Boltzmann transport, 4 runs (8 atoms, 6 bands): from 7 s (108 irreducible k-points) to 27 s (1,623 irreducible k-points) on 4 vCPUs (AMD EPYC), summing to 57 s.", "Together these used 30 vCPU-minutes."]}}